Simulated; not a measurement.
{"series": "Al(C2H5)2F* → Al(C2H5)F* + C2H5*, on the clean faces of conductors", "what_changes": "the face", "about": "These values are gathered from the members' own records, and the series may have further members that aren't given here. A pair of members is compared in the methods that have both. The methods disagree on it if two put it in opposite orders, each by more than any stated margin, and it's otherwise too close to tell if one is within that margin. Signs are counted likewise. A percentage is null where the mean size is within the margin. Agreement between methods doesn't show that they're right.", "quantities": [{"quantity": "the reaction's energy, in eV", "methods_and_checks": ["Plane-wave PAW DFT. rev-vdW-DF2 made the structures and vibrations, from starts that learned potentials proposed, and r²SCAN+rVV10, optB88-vdW and RPBE are single points on those structures. optB88-vdW is close kin to rev-vdW-DF2, so their agreement shows little, and RPBE has no dispersion, so it binds large fragments too weakly. A star marks what is adsorbed. Each fragment is alone in its cell on a clean face, where a film that grows is crowded and rough. Energies are electronic, with no zero-point energy unless they say so. Against 9 binding energies of H, O and small molecules on Ru, Rh and Ir, derived from measurements, the mean absolute error was 0.33 eV (29% of the mean size) in rev-vdW-DF2, 0.49 (43%) in r²SCAN+rVV10, 0.33 (29%) in optB88-vdW and 0.29 (25%) in RPBE. In rev-vdW-DF2, all of them were too strong. RPBE's error is mostly that of NH₃ and two alkanes, which it binds too weakly or not at all. In rev-vdW-DF2, 7 differences between them of over 0.2 eV (0.61 on average) were 25% off, and 100% had the right sign. So rev-vdW-DF2 missed our pass mark (0.2 eV and 25%, with differences under 50% off and 85% right in sign). Trends between faces are barely tested. No measured case had a halogen, a precursor or a large ligand, or was on Mo or a compound. In all 26 whole reactions that were checked against tabulated enthalpies (of metal halides, carbonyls and RuO₄), all four methods put the way from the gaseous precursor to the film too far uphill, by a mean 1.6 to 1.9 eV a molecule (47% to 57% of the mean size). Their spread doesn't show this error, and how it's shared among the steps is unknown."], "members": [{"member": "Al₃Ta(110)", "rev-vdW-DF2": 0.23, "r²SCAN+rVV10": 0.35, "optB88-vdW": 0.21, "RPBE": 0.03}, {"member": "Al₃Ti(110)", "rev-vdW-DF2": -0.15, "r²SCAN+rVV10": -0.14, "optB88-vdW": -0.12, "RPBE": -0.27}, {"member": "CoAl(110)", "rev-vdW-DF2": -0.38, "r²SCAN+rVV10": -0.42, "optB88-vdW": -0.3, "RPBE": -0.39}, {"member": "D0₂₃-ZrAl₃(110)", "rev-vdW-DF2": -0.06, "r²SCAN+rVV10": 0.06, "optB88-vdW": -0.07, "RPBE": -0.19}, {"member": "IrAl(110)", "rev-vdW-DF2": -0.28, "r²SCAN+rVV10": -0.22, "optB88-vdW": -0.29, "RPBE": -0.43}, {"member": "NiAl(100)", "rev-vdW-DF2": -0.55, "r²SCAN+rVV10": -0.48, "optB88-vdW": -0.59, "RPBE": -0.74}, {"member": "NiAl(110)", "rev-vdW-DF2": 0.09, "r²SCAN+rVV10": 0.06, "optB88-vdW": 0.13, "RPBE": 0.05}, {"member": "Ni₂Al₃(10-11)", "rev-vdW-DF2": -0.29, "r²SCAN+rVV10": -0.37, "optB88-vdW": -0.23, "RPBE": -0.34}, {"member": "RhAl(110)", "rev-vdW-DF2": -0.1, "r²SCAN+rVV10": 0.0, "optB88-vdW": -0.11, "RPBE": -0.23}, {"member": "RuAl(100)", "rev-vdW-DF2": 0.42, "r²SCAN+rVV10": 0.64, "optB88-vdW": 0.37, "RPBE": 0.24}, {"member": "RuAl(110)", "rev-vdW-DF2": -0.32, "r²SCAN+rVV10": -0.49, "optB88-vdW": -0.13, "RPBE": -0.23}, {"member": "γ-TiAl(110)", "rev-vdW-DF2": 0.0, "r²SCAN+rVV10": 0.08, "optB88-vdW": -0.01, "RPBE": -0.18}], "agreement": {"margin": 0.05, "all methods but RPBE": {"on_each_member's_sign": {"agree": 9, "disagree": 1, "too_close_to_tell": 2}, "on_each_pair's_order": {"agree": 51, "disagree": 4, "too_close_to_tell": 11}}, "all methods": {"on_each_member's_sign": {"agree": 7, "disagree": 2, "too_close_to_tell": 3}, "on_each_pair's_order": {"agree": 47, "disagree": 4, "too_close_to_tell": 15}}, "r²SCAN+rVV10 against rev-vdW-DF2": {"on_each_member's_sign": {"agree": 9, "disagree": 1, "too_close_to_tell": 2}, "on_each_pair's_order": {"agree": 55, "disagree": 1, "too_close_to_tell": 10}, "mean_difference": 0.0383, "mean_absolute_difference_as_percent_of_the_mean_size": 38.3, "mean_absolute_difference_in_changes_between_members_as_percent_of_their_mean_size": 38.1}, "optB88-vdW against rev-vdW-DF2": {"on_each_member's_sign": {"agree": 11, "disagree": 0, "too_close_to_tell": 1}, "on_each_pair's_order": {"agree": 57, "disagree": 0, "too_close_to_tell": 9}, "mean_difference": 0.0208, "mean_absolute_difference_as_percent_of_the_mean_size": 19.2, "mean_absolute_difference_in_changes_between_members_as_percent_of_their_mean_size": 21.9}, "RPBE against rev-vdW-DF2": {"on_each_member's_sign": {"agree": 9, "disagree": 0, "too_close_to_tell": 3}, "on_each_pair's_order": {"agree": 52, "disagree": 0, "too_close_to_tell": 14}, "mean_difference": -0.107, "mean_absolute_difference_as_percent_of_the_mean_size": 51.2, "mean_absolute_difference_in_changes_between_members_as_percent_of_their_mean_size": 30.8}}}, {"quantity": "the barrier, as the rise from the reactants to the highest of them, the top and the products, in eV", "methods_and_checks": ["Plane-wave PAW DFT. rev-vdW-DF2 made the structures and vibrations, from starts that learned potentials proposed, and r²SCAN+rVV10, optB88-vdW and RPBE are single points on those structures. optB88-vdW is close kin to rev-vdW-DF2, so their agreement shows little, and RPBE has no dispersion, so it binds large fragments too weakly. A star marks what is adsorbed. Each fragment is alone in its cell on a clean face, where a film that grows is crowded and rough. Energies are electronic, with no zero-point energy unless they say so. Against 15 barriers of small molecules on Ru, Rh, Ir and NiAl, derived from measurements (three are those of functionals that match molecular beams, one of them RPBE), the mean absolute error was 0.41 eV (46% of the mean size) in rev-vdW-DF2, 0.50 (55%) in r²SCAN+rVV10, 0.35 (39%) in optB88-vdW and 0.16 (18%) in RPBE. On average rev-vdW-DF2 put the 7 from the gas 0.56 eV (77%) too low, the 5 splittings on the surface 0.29 eV (31%) too low and the 3 recombinations 0.28 eV (22%) too high. In rev-vdW-DF2, 29 differences between them of over 0.2 eV (0.87 on average) were 58% off, and 86% had the right sign. So rev-vdW-DF2 missed our pass mark (0.2 eV and 25%, with differences under 50% off and 85% right in sign). RPBE met it. Trends between faces are barely tested. No measured case had a halogen, a precursor or a large ligand, or was on Mo or a silicide. In all 26 whole reactions that were checked against tabulated enthalpies (of metal halides, carbonyls and RuO₄), all four methods put the way from the gaseous precursor to the film too far uphill, by a mean 1.6 to 1.9 eV a molecule (47% to 57% of the mean size). Their spread doesn't show this error, and how it's shared among the steps is unknown."]}]}